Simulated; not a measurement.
{"formula": "C16H26N2O7", "space_group": "P1", "property": "Bader charges", "method": {"name": "r²SCAN+rVV10, with Bader's analysis of the density", "program": "our DFT code", "known_error": "In our tests on over 100 crystals, our DFT code's and VASP's mean charges of an element differed by 0.01 e in the median, and by about 0.3 e at most, in perchlorates, where our DFT code's match a calculation with all the electrons."}, "notes": ["Sites are numbered by element in the order of the structure's list, and are given only where an element's atoms differ by 0.05 e or more.", "A Bader charge is not an oxidation state: in a salt it's usually smaller, and in an alloy it also counts how the atoms share the space.", "Our own script averages the atoms' charges, and gives any maximum of the density on a bond between two like atoms of a non-metal or metalloid to those atoms.", "The remaining notes are on the crystal's structure and ground state.", "The gap in r²SCAN+rVV10 is typically 20 to 30% too narrow, by our tests."], "values": {"mean_charges_e": {"C": 0.38, "H": 0.2, "O": -1.24, "N": -1.22}, "charges_of_unlike_sites_e": {"C1": 0.01, "C2": 1.74, "C3": 0.55, "C4": 0.5, "C5": -0.04, "C6": 0.56, "C7": -0.05, "C8": 1.71, "C9": 0.29, "C10": 0.01, "C11": -0.02, "C12": -0.01, "C13": 0.29, "C14": 0.52, "C15": 0.03, "C16": -0.03, "H1": 0.01, "H2": 0.07, "H3": 0.01, "H4": 0.04, "H5": 0.07, "H6": 0.6, "H7": 0.62, "H8": 0.06, "H9": 0.02, "H10": 0.04, "H11": 0.09, "H12": 0.06, "H13": 0.05, "H14": 0.01, "H15": 0.63, "H16": 0.5, "H17": 0.52, "H18": 0.08, "H19": 0.04, "H20": 0.63, "H21": 0.66, "H22": 0.09, "H23": 0.02, "H24": 0.06, "H25": 0.09, "H26": 0.03, "O1": -1.17, "O2": -1.21, "O3": -1.26, "O4": -1.26, "O5": -1.26, "O6": -1.26, "O7": -1.28, "N1": -1.32, "N2": -1.12}, "mean_basin_volumes_Å3": {"C": 8.2, "H": 5.2, "O": 16.8, "N": 12.2}}, "structure": {"cell": {"a": 7.381, "b": 7.415, "c": 7.914, "alpha": 75.16, "beta": 87.96, "gamma": 83.6}, "sites": [["C", "1a", 0, 0, 0], ["C", "1a", 0.0026, 0.4665, 0.2293], ["C", "1a", 0.0992, 0.8299, 0.5533], ["C", "1a", 0.1961, 0.5047, 0.2545], ["C", "1a", 0.2833, 0.8317, 0.6262], ["C", "1a", 0.3057, 0.323, 0.3545], ["C", "1a", 0.4436, 0.2204, 0.8603], ["C", "1a", 0.492, 0.376, 0.3851], ["C", "1a", 0.6415, 0.2142, 0.9084], ["C", "1a", 0.7738, 0.1695, 0.7696], ["C", "1a", 0.7725, 0.8127, 0.4062], ["C", "1a", 0.811, 0.7051, 0.575], ["C", "1a", 0.8711, 0.055, 0.1381], ["C", "1a", 0.8998, 0.9284, 0.3196], ["C", "1a", 0.9718, 0.1475, 0.8265], ["C", "1a", 0.9751, 0.714, 0.6495], ["H", "1a", 0.0086, 0.2817, 0.8413], ["H", "1a", 0.0069, 0.6319, 0.7813], ["H", "1a", 0.0609, 0.1094, 0.7252], ["H", "1a", 0.1393, 0.9871, 0.047], ["H", "1a", 0.1918, 0.6061, 0.3341], ["H", "1a", 0.1892, 0.5752, 0.0056], ["H", "1a", 0.2183, 0.0983, 0.3062], ["H", "1a", 0.2393, 0.2799, 0.4827], ["H", "1a", 0.2759, 0.8184, 0.7668], ["H", "1a", 0.3457, 0.9584, 0.5624], ["H", "1a", 0.3736, 0.7124, 0.6043], ["H", "1a", 0.3528, 0.2461, 0.9652], ["H", "1a", 0.4144, 0.3329, 0.7423], ["H", "1a", 0.4187, 0.0879, 0.8332], ["H", "1a", 0.5021, 0.6725, 0.045], ["H", "1a", 0.5914, 0.1062, 0.172], ["H", "1a", 0.6487, 0.9383, 0.0627], ["H", "1a", 0.6459, 0.8018, 0.3464], ["H", "1a", 0.6672, 0.3465, 0.9362], ["H", "1a", 0.7161, 0.6376, 0.0393], ["H", "1a", 0.7566, 0.3389, 0.3412], ["H", "1a", 0.7128, 0.6147, 0.645], ["H", "1a", 0.7411, 0.0401, 0.74], ["H", "1a", 0.7511, 0.2823, 0.6508], ["H", "1a", 0.8927, 0.197, 0.1422], ["H", "1a", 0.9739, 0.8617, 0.9865], ["O", "1a", 0.2799, 0.5776, 0.091], ["O", "1a", 0.3163, 0.1821, 0.2637], ["O", "1a", 0.5057, 0.4965, 0.4631], ["O", "1a", 0.6123, 0.7339, 0.0092], ["O", "1a", 0.6281, 0.2881, 0.3196], ["O", "1a", 0.9219, 0.3862, 0.3664], ["O", "1a", 0.9414, 0.513, 0.0766], ["N", "1a", 0.06, 0.9369, 0.392], ["N", "1a", 0.6784, 0.0679, 0.0793]], "relaxed_in": "r²SCAN+rVV10", "starting_structure": "a measured one from the Crystallography Open Database"}, "ground_state": {"method": "r²SCAN+rVV10", "program": "our DFT code", "energy_above_hull_meV_per_atom": 128, "magnetic_order": "none"}, "run_times": {"this_property": ["Our DFT code, r²SCAN+rVV10 single point with Bader charges (51 atoms, 96 k-points): 40 s on 16 vCPUs (AMD EPYC)."]}}